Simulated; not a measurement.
{"formula": "AcNiZn2", "space_group": "Cmcm", "property": "relaxed structure and formation energy", "method": {"name": "r²SCAN", "program": "dft", "known_error": "On alloys and other crystals with few anions or none in our tests, it missed measured formation enthalpies by 0.05 eV per atom and volumes by 1.5% on average."}, "notes": ["A learned potential took the relaxation's first steps, and DFT finished it. No distortion of lower symmetry was looked for, except any that an order of spins or orbitals brings, so the crystal may be unstable against one.", "The values with spin–orbit coupling rest on a further run, with no atom moved. All the others leave it out.", "The hull is built from a list of measured and predicted phases of these elements, in the same method. Most of those were relaxed by a learned potential and then loosely by DFT, which in a few left the potential's cell as it was.", "In our tests the cohesive energies of 22 transition metals missed by 0.4 eV per atom on average, and a compound carries its elements' errors in proportion.", "The states at the Fermi level are averaged over about 0.1 eV.", "The formation energy is relative to fcc Ac, ferromagnetic fcc Ni and hcp Zn.", "Our list of phases has no other structure of this formula, so none was compared.", "Actinium has no stable isotope, so this crystal is radioactive."], "structure": {"cell": {"a": 4.076, "b": 10.491, "c": 7.467}, "sites": [["Ac", "4c", 0, 0.0495, 0.25], ["Ni", "4c", 0, 0.7779, 0.25], ["Zn", "8f", 0, 0.3236, 0.0588]], "relaxed_in": "r²SCAN", "before_relaxation": {"source": "a calculated one from the Open Quantum Materials Database", "space_group": "Cmcm", "cell": {"a": 4.066, "b": 10.47, "c": 7.604}, "sites": [["Ac", "4c", 0, 0.0527, 0.25], ["Ni", "4c", 0, 0.7773, 0.25], ["Zn", "8f", 0, 0.3289, 0.0567]]}}, "values": {"formation_energy_eV_per_atom": -0.336, "energy_above_hull_meV_per_atom": 0, "cohesive_energy_eV_per_atom": 3.12, "band_gap_eV": 0.0, "states_at_fermi_level_per_eV_per_atom": 0.46, "unenhanced_sommerfeld_coefficient_mJ_per_K2_per_mol_of_atoms": 1.07, "density_g_per_cm3": 8.66, "volume_Å3_per_atom": 19.96, "magnetic_order": "none", "formation_energy_with_spin_orbit_eV_per_atom": -0.339, "band_gap_with_spin_orbit_eV": 0.0, "states_at_fermi_level_with_spin_orbit_per_eV_per_atom": 0.46, "dimensions_of_bonding": 3, "is_polar": false, "nearest_neighbours_Å": {"Ni–Zn": 2.53, "Ac–Ni": 2.85}, "neighbours": {"Ac": "3 Ni (1 at 2.85 and 2 at 3.15 Å), 10 Zn (2 at 3.21, 4 at 3.35 and 4 at 3.44 Å) and 4 Ac (2 at 3.88 and 2 at 4.08 Å)", "Ni": "6 Zn (4 at 2.53 and 2 at 2.54 Å) and 3 Ac (1 at 2.85 and 2 at 3.15 Å)", "Zn": "3 Ni (2 at 2.53 and 1 at 2.54 Å), 3 Zn (2 at 2.70 and 1 at 2.86 Å) and 5 Ac (1 at 3.21, 2 at 3.35 and 2 at 3.44 Å)"}, "lowest_mixture_of_other_formulas": [{"formula": "AcZn4", "space_group": "Cmcm", "share_of_atoms": 0.417, "formation_energy_eV_per_atom": -0.332, "structure_is_by_analogy": true}, {"formula": "AcNi2Zn", "space_group": "R-3m", "share_of_atoms": 0.333, "formation_energy_eV_per_atom": -0.315, "structure_is_from": "Alexandria"}, {"formula": "AcNiZn", "space_group": "C2/m", "share_of_atoms": 0.25, "formation_energy_eV_per_atom": -0.319, "structure_is_by_analogy": true}], "energy_above_that_mixture_meV_per_atom": -13}, "notes_on_the_results": {"notes": ["The relaxed crystal is itself among the listed phases, one from OQMD.", "No lower state came from starting with parallel or opposed spins."]}, "run_times": {"relaxation_and_ground_state": ["The learned potential PET-OMat, first guess at the structure, which DFT may not use (8 atoms): 10 s on 4 vCPUs (Intel Xeon).", "r²SCAN single point, 12 runs: from 11 s (8 atoms, 240 k-points, light settings) to 1.8 min (8 atoms, 240 k-points, spin-polarised, light settings) on 4 vCPUs, summing to 12 min.", "r²SCAN relaxation, 2 runs (8 atoms): 1.9 min (240 k-points, 7 steps) and 2.4 min (540 k-points, 6 steps) on 4 vCPUs (AMD EPYC).", "r²SCAN single point with band energies (8 atoms, 288 k-points, bands at 244 k-points): 39 s on 4 vCPUs (AMD EPYC 9R45).", "r²SCAN single point with density of states (8 atoms, 108 k-points, 864-point k-mesh for the density of states): 23 s on 4 vCPUs (Intel Xeon 6975P-C).", "r²SCAN+SOC single point with density of states (8 atoms, 108 k-points, 864-point k-mesh for the density of states): 15 min on 4 vCPUs (Intel Xeon Platinum 8488C).", "Together these used 2.2 vCPU-hours."]}}